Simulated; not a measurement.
{"formula": "HfZrP", "space_group": "Pnma", "property": "electric field gradients and quadrupole couplings", "method": {"name": "r²SCAN", "program": "dft", "known_error": "In our tests on 74 crystals, 83 quadrupole couplings of various elements lay typically 10% from the measured ones, and within 25% four times in five, though small ones can be far off."}, "notes": ["The gradients are for atoms at rest. Vzz is the tensor's principal value of largest size. A coupling is the size of eQVzz/h, for the isotope's tabulated quadrupole moment Q (Stone, IAEA, INDC(NDS)-0833, 2021).", "Spin–orbit coupling is left out, which can move the gradients at and beside Hf. In our tests it moved some heavy elements' by next to nothing, and Bi's in Bi₂Se₃ by over half."], "caution": "Some of these results are doubtful; see the notes after them.", "structure": {"cell": {"a": 7.082, "b": 3.563, "c": 8.765}, "sites": [["Hf", "4c", 0.1497, 0.25, 0.0613], ["Zr", "4c", 0.0143, 0.25, 0.674], ["P", "4c", 0.2775, 0.25, 0.3498]], "relaxed_in": "r²SCAN", "starting_structure": "a calculated one from the Alexandria database"}, "values": {"sites": {"Hf": {"Vzz_1e21_V_per_m2": 1.55, "asymmetry": 0.47, "Vzz_axis": "at 58° to its shortest bond (to P)", "isotope": "177Hf", "quadrupole_coupling_size_MHz": 126, "highest_NQR_line_MHz": 26.4}, "Zr": {"Vzz_1e21_V_per_m2": 1.46, "asymmetry": 0.85, "isotope": "91Zr", "quadrupole_coupling_size_MHz": 6.23, "highest_NQR_line_MHz": 1.69}, "P": {"Vzz_1e21_V_per_m2": 2.58, "asymmetry": 0.38}}}, "ground_state": {"method": "r²SCAN", "program": "dft", "energy_above_hull_meV_per_atom": 12, "magnetic_order": "none"}, "notes_on_the_results": {"notes": ["At Zr and P, a coarser mesh of k-points may change the gradient by up to a quarter, or by 0.04 × 10²¹ V/m² where it is small.", "Where the asymmetry is near 1, Vzz's sign and axis say little."]}, "run_times": {"this_property": ["r²SCAN single point with electric field gradients (12 atoms, 900 k-points): 19 s on 16 vCPUs (AMD EPYC).", "r²SCAN single point with electric field gradients (12 atoms, 400 k-points): 37 s on 4 vCPUs (AMD EPYC).", "Together these used 7.5 vCPU-minutes."]}}